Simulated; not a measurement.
{"property": "core-level binding energies and their shifts (XPS)", "surface": "hydroxylated monoclinic ZrO₂(-111), with 4.5 bridging OH per nm²", "species": "W(CO)6 (hexacarbonyltungsten), adsorbed whole. 1 of its O is bonded to 1 Zr of the surface.", "structure_from": "r²SCAN+rVV10 in our DFT code relaxed it, after a search with a learned potential. It's the lowest structure found in which the adsorbate stays whole, and its reactions, which may lead lower, weren't searched for. In that functional it lies at -0.73 eV from the clean slab and the free adsorbate.", "series": ["Core levels after adsorption of the metal carbonyls on hydroxylated monoclinic ZrO₂(-111), with 4.5 bridging OH per nm², changing the metal", "Core levels after adsorption of compounds of W on hydroxylated monoclinic ZrO₂(-111), with 4.5 bridging OH per nm², changing the ligands", "Core levels after adsorption of W(CO)6 on hydroxylated crystalline oxides, changing the oxide", "Core levels after adsorption of W(CO)6 on monoclinic ZrO₂(-111), changing how the surface is ended"], "slab": "The slab was cut from the bulk crystal, with 3 trilayers, of which the lowest is held. Water was split on it, at places that were sought with the learned potential PET-MAD and ranked in r²SCAN+rVV10. Its back has the same ending, which is held too. Here its cell has 12 H, 84 O, 36 Zr, W and 6 C in all, on 1.33 nm², which makes 0.75 of the added species per nm². Every OH bridges two Zr, whereas half of those on the like face of HfO₂ are terminal, so the two differ in their sites as well as their cation.", "definition": "A binding energy is the energy that takes one electron out of that atom's core shell, with the other electrons relaxed and the nuclei held, as in the main line of an X-ray photoelectron spectrum (XPS). It counts from the clean face's vacuum level, with the substrate's own lines held where they are on the clean face, as spectra are aligned in practice. A measured spectrum counts from the sample's Fermi level, and so lies several eV lower, so it's the distances between the lines here, the substrate's included, that compare with one. A shift is this line less the other, so that a positive one is a higher binding energy. Its initial-state part is the change in the depth of the shell's Kohn–Sham level without a hole, and its final-state part is the rest, which is negative where the hole is better screened. Satellites, multiplets and vibrations are left out.", "method": "Plane-wave PAW DFT in VASP 6.6.1, in r²SCAN, HSE06 and PBEsol, all on that one structure, with a cutoff of 450 eV, real-space projectors, Gaussian smearing of 0.05 eV, the Γ point, and the Coulomb kernel cut off across the vacuum. The PAW files are H, O, Zr_sv, W_sv_GW and C. Each energy is the difference of two self-consistent total energies, with and without the hole (ΔSCF). The hole is spherical and has no spin, and the rest of the core is frozen. The runs have no spin. The electron leaves the slab. Our own classical correction turns the thin slab, with a hole in every cell, into a thick solid with one hole. It treats the hole as a charge in a layered dielectric (after Komsa and Pasquarello, Phys. Rev. Lett. 110, 095505, 2013), whose permittivity is the slab's own answer to a field in r²SCAN. With a hole the bands' fillings are held, with few or no empty bands, so VASP's warnings of too few bands and of their order are expected. The energy is minimised until a step gains under 3 meV, or for at most 16 steps (twice, if those still gain over 30), in PBEsol from the ground state's orbitals, and then in each other functional from the last one's. That aims at the state which grows out of the ground state, though where the hole pulls an empty level down, electrons can drift into it. Charges are Bader's, from critic2, and count the hole's own. They're only a rough guide to a shift, since a hole makes its atom's basin swell, and the border between two atoms of one element moves easily. So a species' gain of Bader electrons overstates what the hole draws from the slab, most of all where its atom is bonded to the surface. A bond here is a distance within about 0.4 Å of the sum of two covalent radii.", "scale": "The calculation gives only differences, so each functional is made to match one measured line of each element, which no shift depends on: W 4f7/2 at 31.4 eV from the Fermi level in tungsten (as given by the X-Ray Data Booklet), with HSE06 made to match r²SCAN on a smaller cell of it; O 1s at 539.9 eV in H2O gas (as given by Ozaki et al., 2016); C 1s at 290.84 eV in CH4 gas (as given by Wang and Chong, 2025); Zr 3d5/2 at 178.8 eV from the Fermi level in zirconium (as given by the X-Ray Data Booklet), with HSE06 made to match r²SCAN on ZrCl4 gas instead. ", "known_errors": "Our lab check was on OH, water and small molecules on oxides, half of them on TiO₂. r²SCAN missed 14 measured shifts between two lines of one element in one sample by 0.30 eV on average, or 11% of their mean size (HSE06 by 0.31 eV and PBEsol by 0.29 eV), and by 1.1 at most, and had the right sign in 14 of the 14 of 0.2 eV or more. It missed 4 distances between lines of unlike elements by 0.34 eV on average, or 0.16% (HSE06 by 0.26 eV and PBEsol by 0.53 eV), and by 0.5 at most. That met our own marks. It had no case like this one, with such a species on this sort of substrate, so these values' errors may be larger. A transition metal's own line in a compound is less sure: r²SCAN missed 6 measured shifts of Ti, Cr, Fe and Co between gases by 0.45 eV on average, or 18% (HSE06 by 0.30 eV). The scale of W and Zr is set in a metallic crystal, and carries over to other materials less well. On such scales r²SCAN's binding energies of gases were off from measurements by -0.1 to +0.1 eV for Sn, -1.2 to -0.3 eV for Ti, -1.1 to -0.3 eV for Cr, +0.3 to +0.4 eV for Fe and +0.2 to +0.9 eV for Co (at most 0.3%), and no other element was tested. A distance between such a line and another element's has that error too, and shifts between like compounds should be surer. On the molecules by which we chose the PAW files, r²SCAN's shifts differed on average from those of all-electron PySCF, whose whole core relaxes, by 0.07 eV for W (1%; 4 molecules; 0.03 eV in the final-state part alone), 0.03 eV for O (2%; 8 molecules; 0.05 eV in the final-state part alone), 0.05 eV for C (1%; 10 molecules; 0.03 eV in the final-state part alone) and 0.05 eV for Zr (2%; 4 molecules; 0.05 eV in the final-state part alone). In tests on a few insulators and semiconductors, a line moved by 0.03 eV on average and 0.16 at most with the holes twice as far apart, at the same coverage (21 holes, in PBEsol); by 0.03 eV on average and 0.10 at most with a thicker slab (9 holes, in PBEsol); by 0.01 eV on average and 0.08 at most with a finer k-mesh (15 holes, in PBEsol); by 0.03 eV on average and 0.13 at most with a cutoff of 600 eV and exact projectors (9 holes, in r²SCAN). Between our thin slabs of one compound, the distance of the substrate's own lines from each other varies by up to about 0.4 eV (0.7 in SrTiO₃). No shift of a surface species from a free molecule was checked against measurements, and such a one also has the error of the face's vacuum level. The lines are for this coverage, and include the field of the species in the other cells. In three PBEsol tests outside metals, a quarter of the coverage moved a line by 0.14 to 0.37 eV, or 14 to 27% of the species' change to the vacuum level. A line also depends on its structure: bonds 0.02 Å shorter moved one molecule's Hf 4f by 0.22 eV.", "substrate": {"about": "Its own lines are of a hole on one atom near the clean slab's middle, which is only 5 Å under its outermost atoms, moved by their initial-state shifts to the mean of that element's atoms there.", "binding_energy_eV": {"Zr 3d5/2": {"r²SCAN": 186.1, "HSE06": 186.12, "PBEsol": 185.78}, "O 1s": {"r²SCAN": 534.66, "HSE06": 534.63, "PBEsol": 534.83}}, "standard_deviation_of_those_atoms'_levels_in_r²SCAN_eV": {"Zr": 0.05, "O": 0.22}, "electronic_permittivity_in_the_slab's_middle_in_r²SCAN": 4.9, "change_of_the_vacuum_level_from_the_clean_face's_in_r²SCAN_eV": -0.22}, "lines": [{"line": "W 4f7/2", "atom": "W1", "which_is": "W in W(CO)6, bonded to 6 C", "atoms_like_it_with_itself": 1, "bond_lengths_ang": {"C": [2.02, 2.05, 2.05, 2.05, 2.05, 2.06]}, "height_over_the_clean_face's_outermost_heavy_atom_ang": 3.4, "binding_energy_eV": {"r²SCAN": 37.48, "HSE06": 37.23, "PBEsol": 37.37}, "in_r²SCAN": {"bader_charge_without_and_with_the_hole_e": [1.57, 1.31], "species'_gain_of_bader_electrons_with_the_hole": 0.07, "correction_for_the_hole's_images_already_included_eV": 3.03}}, {"line": "O 1s", "atom": "O2", "which_is": "O in W(CO)6, bonded to C, and to Zr of the surface", "atoms_like_it_with_itself": 1, "bond_lengths_ang": {"C": [1.15], "surface Zr": [2.61]}, "height_over_the_clean_face's_outermost_heavy_atom_ang": 0.9, "binding_energy_eV": {"r²SCAN": 539.04, "HSE06": 539.03, "PBEsol": 538.99}, "shifts": [{"from": "the substrate's own line", "eV": {"r²SCAN": 4.38, "HSE06": 4.4, "PBEsol": 4.16}, "initial-state_part_in_r²SCAN_eV": 3.69, "final-state_part_in_r²SCAN_eV": 0.69}], "in_r²SCAN": {"bader_charge_without_and_with_the_hole_e": [-1.18, -0.73], "species'_gain_of_bader_electrons_with_the_hole": 0.07, "correction_for_the_hole's_images_already_included_eV": 2.96}}, {"line": "C 1s", "atom": "C3", "which_is": "C in W(CO)6, bonded to O and W", "atoms_like_it_with_itself": 6, "bond_lengths_ang": {"O": [1.14], "W": [2.05]}, "height_over_the_clean_face's_outermost_heavy_atom_ang": 2.5, "doubt": "Its energy was slow to settle, probably as electrons drifted into a level that the hole pulls down. So every functional's value may include some or all of that transfer, and a measured line may be split, or lie higher. ", "binding_energy_eV": {"r²SCAN": 292.77, "HSE06": 293.17, "PBEsol": 292.7}, "in_r²SCAN": {"bader_charge_without_and_with_the_hole_e": [0.89, 0.34], "species'_gain_of_bader_electrons_with_the_hole": 0.09, "range_of_the_like_atoms'_initial-state_shifts_from_this_one_eV": [-0.05, 0.13], "correction_for_the_hole's_images_already_included_eV": 3.0}}, {"line": "O 1s", "atom": "O4", "which_is": "O in W(CO)6, bonded to C", "atoms_like_it_with_itself": 5, "bond_lengths_ang": {"C": [1.15]}, "height_over_the_clean_face's_outermost_heavy_atom_ang": 1.8, "binding_energy_eV": {"r²SCAN": 539.03, "HSE06": 539.06, "PBEsol": 538.97}, "shifts": [{"from": "the substrate's own line", "eV": {"r²SCAN": 4.37, "HSE06": 4.42, "PBEsol": 4.14}, "initial-state_part_in_r²SCAN_eV": 3.58, "final-state_part_in_r²SCAN_eV": 0.79}], "in_r²SCAN": {"bader_charge_without_and_with_the_hole_e": [-1.16, -0.71], "species'_gain_of_bader_electrons_with_the_hole": 0.08, "range_of_the_like_atoms'_initial-state_shifts_from_this_one_eV": [-0.01, 0.09], "correction_for_the_hole's_images_already_included_eV": 2.98}}, {"line": "Zr 3d5/2", "atom": "Zr5", "which_is": "surface Zr bonded to 6 O, and to O of the species", "atoms_like_it_with_itself": 1, "bond_lengths_ang": {"O": [1.99, 2.06, 2.09, 2.1, 2.22, 2.32], "species O": [2.61]}, "height_over_the_clean_face's_outermost_heavy_atom_ang": -1.6, "binding_energy_eV": {"r²SCAN": 185.9, "HSE06": 185.92, "PBEsol": 185.61}, "shifts": [{"from": "the substrate's own line", "eV": {"r²SCAN": -0.21, "HSE06": -0.21, "PBEsol": -0.18}, "initial-state_part_in_r²SCAN_eV": -0.28, "final-state_part_in_r²SCAN_eV": 0.07}], "in_r²SCAN": {"bader_charge_without_and_with_the_hole_e": [2.63, 2.7], "correction_for_the_hole's_images_already_included_eV": 2.43}}], "agreement_of_the_functionals": {"shifts_whose_sign_they_agree_on": 3, "shifts_whose_sign_they_disagree_on": 0, "their_mean_span": "0.18 eV, or 6% of the shifts' mean size"}, "clean_face's_top_atoms'_binding_energies_in_r²SCAN_eV": ["O bonded to H and 2 Zr, 0.0 Å deep: 535.68", "O bonded to H and 2 Zr, 0.3 Å deep: 536.22", "Zr bonded to 7 O, 1.2 Å deep: 186.55", "O bonded to 3 Zr, 1.2 Å deep: 534.07", "Zr bonded to 6 O, 1.7 Å deep: 185.88", "O bonded to 4 Zr, 2.6 Å deep: 534.58", "Zr bonded to 7 O, 2.0 Å deep: 186.24", "O bonded to 3 Zr, 1.8 Å deep: 534.34", "O bonded to 3 Zr, 2.8 Å deep: 534.17"], "structure": {"about": "In Å, with z along the outward normal. The atoms with lines are numbered, and the rest of the species and the slab's nearest atoms follow.", "cell_ang": [[11.97, 0.0, 0.0], [-4.981, 11.115, 0.0], [0.0, 0.0, 26.0]], "atoms": ["W1 0.00 0.00 0.00", "O2 0.95 -1.73 -2.48", "C3 -1.85 -0.12 -0.88", "O4 0.83 2.65 -1.57", "Zr5 0.30 -1.93 -5.00", "O -2.86 -0.27 -1.38", "C -0.77 1.12 1.54", "O -1.22 1.75 2.39", "C 0.50 1.71 -1.01", "C -0.41 -1.72 1.03", "O -0.63 -2.69 1.61", "C 0.65 -1.09 -1.57", "C 1.87 0.01 0.84", "O 2.92 0.01 1.29", "O 0.24 -2.32 -6.96", "O -0.12 0.04 -4.60", "O 2.29 -1.32 -5.18", "O -0.98 -3.44 -4.29", "O 1.54 -3.73 -4.59", "O -1.85 -1.44 -5.71", "H -3.42 -1.98 -3.12", "H 2.92 1.71 -3.15", "O -1.36 1.65 -3.37", "H 3.88 -1.30 -3.00", "H -1.83 2.41 -3.02", "O 2.41 1.05 -3.64", "Zr 0.67 2.06 -4.63", "O -0.31 3.98 -4.30", "Zr 3.46 -3.12 -5.09", "Zr -1.52 -1.34 -7.82", "O -4.11 0.00 -4.55", "O -3.91 -2.63 -3.64", "Zr -2.77 -3.42 -5.38", "O 2.21 3.70 -4.55", "Zr 0.00 -5.36 -4.63", "O 4.33 -2.06 -3.38", "Zr -2.19 0.59 -5.09"]}, "run_times": ["the ground state of a slab in VASP, in PBEsol and then r²SCAN and then HSE06, with its answer to a field (139 atoms): 3,747 s on 16 vCPUs (Intel Xeon).", "a core hole of a slab in VASP, in PBEsol and then r²SCAN and then HSE06, 5 runs (139 atoms): 2,211 to 3,127 s each on 16 vCPUs (AMD EPYC, Intel Xeon)."]}